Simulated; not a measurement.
{"material": "KGa", "space_group": "Pnma (62)", "method": "Plane-wave PAW DFT in our DFT code, on a perfect, fully ordered crystal, which may really be disordered, or stable only at another pressure or temperature. The main method, r²SCAN, relaxed it at 0 K within its space group, and searched its primitive cell for a lower electronic or magnetic state. Its Fermi surface is in r²SCAN, PBEsol, LAK (the meta-GGA of Lebeda, Aschebrock and Kümmel), HSE06 and r²SCAN with spin–orbit coupling, all from that structure and any moments, with no further search. Spin–orbit coupling is left out unless it's named. The interpolated bands were cut into sheets at a row of energies, for a thermal mean at 295 K, and Chambers's formula was summed over the electrons' semiclassical orbits on them, without magnetic breakdown. Except in any section on phonons, the scattering isn't calculated. Every state is assumed to have either the same mean free path λ or the same relaxation time, whose size then cancels from the weak-field Hall coefficient. In r²SCAN, PBEsol, LAK, HSE06 and r²SCAN with spin–orbit coupling the sheets are the program's coarser ones, since the run with the usual ones failed. The Hall tensors for assumed scattering in r²SCAN, PBEsol, LAK, HSE06 and r²SCAN with spin–orbit coupling, at 295 and 0 K, and any bands' parts of them, come instead from further runs, in which our own code summed the weak-field limit of Chambers's formula over the sheets' triangles, with no orbits. Those sheets were cut at the usual accuracy.", "definitions": "The Hall tensor R is that of E = (R B) × J, and is negative for electrons. Its mean is a third of its trace. The Hall density is 1/|eR|, from that mean, and counts the carriers only for a single round pocket. ρλ is the resistivity times an equal path, and its mean is that of the mean conductivity. The Hall mobility is the size of the mean R over the mean resistivity, so in an anisotropic metal it mixes directions. It's left out where the anisotropy is extreme, or puts it above the mobility for every choice of axes. The ballistic conductance is per area of the named plane. x lies along a, y in the plane of a and b, and z at right angles to both.", "tests": "Our tests, as shares of a Hall tensor's largest component (or of 0.5e-10 m³/C, if that is more), for assumed scattering: in the main method, finer meshes and sheets moved about 4,000 metals' tensors at 0 K by a median 0.3%, about one in 100 by over 10%, and the worst by 56%. Our own sum over the triangles stands in for the orbits where the usual sheets failed, where ρλ differs over tenfold between directions, or where the tensors at 0 and 295 K lie very far apart. In PBEsol, VASP with BoltzTraP2 repeated 131 cells of up to 8 atoms within a median 2.5% for equal paths and 5% for equal times, though a tenth were over about 20% off, and the worst 73%. The finer settings moved the mean transverse magnetoresistance at 100 T nm by a median 0.3% of itself and up to 20%, where it's over 0.001%. HSE06's k-mesh is twice as coarse as the others', and neither it nor the phonons' meshes were tested.", "lab_check": "Our Hall coefficients missed their lab check, which was fixed beforehand for equal paths. In 15 nonmagnetic compounds at room temperature, two of them silicides and none an aluminide, the main method's differed from the measured ones by a median 59%, with one sign wrong, and 5 of 14 elements' signs were wrong too. For equal times the compounds' differed by 57%, with no sign wrong. With the phonons' own scattering they differed by 39%, with no sign wrong, in the 14 that gave a value. Most of the measurements are of films or were read off figures, and three doubtful ones were left out. Other studies of three of our worst misses, which we looked for only afterwards, differ from those used by up to tenfold and lie nearer to ours, so these figures may overstate our errors up to twofold.", "doubts": ["Some of these results are doubtful; see the notes after them."], "with_the_phonons'_scattering": "Its phonons weren't calculated, so its stability is unchecked too.", "Hall_coefficient_at_295_K_for_assumed_scattering_1e-10_m3_C": {"r²SCAN": {"equal_mean_free_paths": {"field along a": -1.71, "field along b": -72.6, "field along c": 28.6, "mean": -15.2}, "equal_relaxation_times": {"field along a": 27.5, "field along b": -29.9, "field along c": 23.6, "mean": 7.07}}, "PBEsol": {"equal_mean_free_paths": {"field along a": 4.06, "field along b": -190.0, "field along c": 15.7, "mean": -56.7}, "equal_relaxation_times": {"field along a": 21.2, "field along b": -175.0, "field along c": 14.0, "mean": -46.7}}, "LAK": {"equal_mean_free_paths": {"field along a": 3.23, "field along b": -83.6, "field along c": 29.0, "mean": -17.1}, "equal_relaxation_times": {"field along a": 36.2, "field along b": -32.5, "field along c": 28.1, "mean": 10.6}}, "HSE06": {"equal_mean_free_paths": {"field along a": -5.28, "field along b": -77.9, "field along c": 27.4, "mean": -18.6}, "equal_relaxation_times": {"field along a": 22.7, "field along b": -35.1, "field along c": 21.9, "mean": 3.19}}, "r²SCAN with spin–orbit coupling": {"equal_mean_free_paths": {"field along a": 15.6, "field along b": -76.5, "field along c": 34.9, "mean": -8.65}, "equal_relaxation_times": {"field along a": 35.1, "field along b": -29.4, "field along c": 27.4, "mean": 11.0}}}, "its_mean_for_equal_paths": {"sign": "All 5 methods with a value have it negative, though they share that assumption.", "range_across_methods_1e-10_m3_C": 48.0, "as_percent_of_their_mean_size": 210.0, "equal_times_give_the_opposite_sign_in": ["r²SCAN", "LAK", "HSE06", "r²SCAN with spin–orbit coupling"]}, "from_that_mean": {"PBEsol": {"sign": "as of electrons", "Hall_density_1e22_per_cm3": 0.11, "Hall_density_per_atom": 0.0395}}, "by_band_in_r²SCAN_for_equal_paths": {"about": "The bands near the Fermi level, upwards in energy, but for those with next to no part. Two that a screw axis sticks together on a face of the zone count as one.", "bands": [{"percent_of_the_conductivity": 0.0, "part_of_the_mean_Hall_coefficient_1e-10_m3_C": 0.026}, {"percent_of_the_conductivity": 49.6, "part_of_the_mean_Hall_coefficient_1e-10_m3_C": 101.0}, {"percent_of_the_conductivity": 50.4, "part_of_the_mean_Hall_coefficient_1e-10_m3_C": -116.0}]}, "magnetoresistance": {"about": "The rise of the resistivity in a field, in % and to no finer than 0.001, for equal paths. It depends only on the field times the path. A mean is over fields and currents along x, y and z. These values have no lab check.", "transverse_mean": {"r²SCAN": {"100 T nm": 7.4, "1000 T nm": 110.0}, "PBEsol": {"100 T nm": 6.1, "1000 T nm": 120.0}, "LAK": {"100 T nm": 7.7, "1000 T nm": 120.0}, "HSE06": {"100 T nm": 7.2, "1000 T nm": 120.0}, "r²SCAN with spin–orbit coupling": {"100 T nm": 7.8, "1000 T nm": 120.0}}, "longitudinal_mean": {"r²SCAN": {"100 T nm": 4.1, "1000 T nm": 40.0}, "PBEsol": {"100 T nm": 2.8, "1000 T nm": 27.0}, "LAK": {"100 T nm": 4.2, "1000 T nm": 42.0}, "HSE06": {"100 T nm": 3.8, "1000 T nm": 39.0}, "r²SCAN with spin–orbit coupling": {"100 T nm": 3.9, "1000 T nm": 33.0}}, "in_r²SCAN_at_100_T_nm": {"field along x": {"current along x": 5.6, "current along y": 7.7, "current along z": 14.0}, "field along y": {"current along x": 2.0, "current along y": 0.6, "current along z": 1.6}, "field along z": {"current along x": 12.0, "current along y": 6.2, "current along z": 6.0}}}, "Fermi_surface": {"r²SCAN": {"rho_lambda_1e-16_ohm_m2": {"along a": 462.0, "along b": 19.0, "along c": 396.0, "mean": 52.4}, "mean_speed_1e5_m_s": 5.29, "ballistic_conductance_1e15_S_m2": {"(001)": 0.0447, "(100)": 0.039, "(010)": 0.273, "(110)": 0.25, "(101)": 0.0456, "(011)": 0.225, "(111)": 0.211}}, "PBEsol": {"rho_lambda_1e-16_ohm_m2": {"along a": 255.0, "along b": 19.4, "along c": 239.0, "mean": 50.2}, "mean_speed_1e5_m_s": 4.91, "ballistic_conductance_1e15_S_m2": {"(001)": 0.0579, "(100)": 0.0516, "(010)": 0.273, "(110)": 0.251, "(101)": 0.0586, "(011)": 0.226, "(111)": 0.214}}, "LAK": {"rho_lambda_1e-16_ohm_m2": {"along a": 463.0, "along b": 20.3, "along c": 393.0, "mean": 55.5}, "mean_speed_1e5_m_s": 5.1, "ballistic_conductance_1e15_S_m2": {"(001)": 0.0433, "(100)": 0.0377, "(010)": 0.257, "(110)": 0.235, "(101)": 0.0441, "(011)": 0.211, "(111)": 0.199}}, "HSE06": {"rho_lambda_1e-16_ohm_m2": {"along a": 407.0, "along b": 19.0, "along c": 330.0, "mean": 51.5}, "mean_speed_1e5_m_s": 5.92, "ballistic_conductance_1e15_S_m2": {"(001)": 0.0496, "(100)": 0.042, "(010)": 0.276, "(110)": 0.252, "(101)": 0.05, "(011)": 0.227, "(111)": 0.213}}, "r²SCAN with spin–orbit coupling": {"rho_lambda_1e-16_ohm_m2": {"along a": 469.0, "along b": 19.6, "along c": 415.0, "mean": 54.0}, "mean_speed_1e5_m_s": 5.21, "ballistic_conductance_1e15_S_m2": {"(001)": 0.043, "(100)": 0.038, "(010)": 0.265, "(110)": 0.242, "(101)": 0.0441, "(011)": 0.218, "(111)": 0.205}}}, "at_0_K": {"Hall_coefficient_1e-10_m3_C": {"r²SCAN": {"equal_mean_free_paths": {"field along a": -21.6, "field along b": -73.8, "field along c": -2.23, "mean": -32.5}, "equal_relaxation_times": {"field along a": 33.3, "field along b": -30.6, "field along c": 13.5, "mean": 5.38}}, "PBEsol": {"equal_mean_free_paths": {"field along a": -6.22, "field along b": -192.0, "field along c": -23.7, "mean": -73.8}, "equal_relaxation_times": {"field along a": 27.2, "field along b": -200.0, "field along c": 5.19, "mean": -56.0}}, "LAK": {"equal_mean_free_paths": {"field along a": -22.2, "field along b": -80.8, "field along c": -20.3, "mean": -41.1}, "equal_relaxation_times": {"field along a": 47.7, "field along b": -21.9, "field along c": 15.5, "mean": 13.8}}, "HSE06": {"equal_mean_free_paths": {"field along a": -20.4, "field along b": -67.4, "field along c": 9.13, "mean": -26.2}, "equal_relaxation_times": {"field along a": 25.3, "field along b": -33.6, "field along c": 14.3, "mean": 2.0}}, "r²SCAN with spin–orbit coupling": {"equal_mean_free_paths": {"field along a": 63.7, "field along b": -56.8, "field along c": 14.0, "mean": 6.96}, "equal_relaxation_times": {"field along a": 52.1, "field along b": -28.7, "field along c": 19.5, "mean": 14.3}}}, "largest_change_of_a_component_with_finer_meshes_and_sheets_in_r²SCAN": {"equal_mean_free_paths": {"1e-10_m3_C": 0.4, "percent_of_the_largest_component": 0.5}, "equal_relaxation_times": {"1e-10_m3_C": 0.2, "percent_of_the_largest_component": 0.6}}}, "copper_calculated_likewise": {"Hall_coefficient_at_295_K_1e-10_m3_C": {"with_the_phonons'_scattering": {"r²SCAN": -0.399, "PBEsol": -0.389, "RPBE": -0.477}, "equal_mean_free_paths": {"r²SCAN": -0.357, "PBEsol": -0.358, "LAK": -0.35, "HSE06": -0.375}, "equal_relaxation_times": {"r²SCAN": -0.452, "PBEsol": -0.453, "LAK": -0.444, "HSE06": -0.472}}, "transverse_magnetoresistance_at_100_T_nm_percent": {"r²SCAN": 0.027, "PBEsol": 0.027, "LAK": 0.027, "HSE06": 0.028}}, "structure_in_r²SCAN": {"conventional_cell": {"lengths_A": [10.0493, 4.4712, 6.3945], "angles_deg": [90.0, 90.0, 90.0]}, "primitive_vectors_A": [[10.0493, 0.0, 0.0], [0.0, 4.4712, 0.0], [0.0, 0.0, 6.3945]], "fractional_sites": [["K", 0.1745, 0.25, 0.0653], ["K", 0.3255, 0.75, 0.5653], ["K", 0.8255, 0.75, 0.9347], ["K", 0.6745, 0.25, 0.4347], ["Ga", 0.0184, 0.25, 0.5622], ["Ga", 0.4816, 0.75, 0.0622], ["Ga", 0.9816, 0.75, 0.4378], ["Ga", 0.5184, 0.25, 0.9378]]}, "notes_on_the_results": {"doubts": ["In HSE06 the program found a gap on its coarse mesh, and warned that it may be false.", "The mean Hall coefficient's sign depends on the scattering: r²SCAN's for equal paths is the opposite of that for equal times, and so may be wrong.", "In r²SCAN its bands' parts of the mean Hall coefficient for equal paths nearly cancel, so unequal scattering could change even its sign.", "In r²SCAN its ρλ differs 24-fold between directions, so a polycrystal's Hall coefficient can lie far from this mean.", "In r²SCAN, LAK, HSE06 and r²SCAN with spin–orbit coupling it conducts so poorly in some direction that the Hall components with the current or the Hall voltage along it, and so their mean, may be numerically unsure."]}, "run_times": ["r²SCAN relaxation of the crystal, with a search for lower electronic states, in our DFT code (8 atoms): 165 s on 32 vCPUs (Intel Xeon).", "r²SCAN Fermi sheets at 295 K, with their orbits in a magnetic field, in our DFT code, in which at least one calculation stopped for want of memory: 75 s on 16 vCPUs (AMD EPYC).", "r²SCAN Fermi sheets at 295 K, with their orbits in a magnetic field, in our DFT code (8 atoms): 339 s on 16 vCPUs (Intel Xeon).", "r²SCAN Fermi sheets at 0 K, with their orbits in a magnetic field, in our DFT code, 2 runs (8 atoms): 53 to 75 s each on 16 vCPUs (AMD EPYC, Intel Xeon).", "PBEsol Fermi sheets at 295 K, with their orbits in a magnetic field, in our DFT code, in which at least one calculation stopped for want of memory: 37 s on 16 vCPUs (AMD EPYC).", "PBEsol Fermi sheets at 295 K, with their orbits in a magnetic field, in our DFT code (8 atoms): 53 s on 16 vCPUs (AMD EPYC).", "PBEsol Fermi sheets at 0 K, with their orbits in a magnetic field, in our DFT code (8 atoms): 40 s on 16 vCPUs (Intel Xeon).", "LAK Fermi sheets at 295 K, with their orbits in a magnetic field, in our DFT code, in which at least one calculation stopped for want of memory: 82 s on 16 vCPUs (Intel Xeon).", "LAK Fermi sheets at 295 K, with their orbits in a magnetic field, in our DFT code (8 atoms): 63 s on 16 vCPUs (AMD EPYC).", "LAK Fermi sheets at 0 K, with their orbits in a magnetic field, in our DFT code (8 atoms): 217 s on 16 vCPUs (Intel Xeon).", "HSE06 Fermi sheets at 295 K, with their orbits in a magnetic field, in our DFT code, in which at least one calculation stopped for want of memory: 170 s on 16 vCPUs (Intel Xeon).", "HSE06 Fermi sheets at 295 K, with their orbits in a magnetic field, in our DFT code (8 atoms): 88 s on 16 vCPUs (Intel Xeon).", "HSE06 Fermi sheets at 0 K, with their orbits in a magnetic field, in our DFT code (8 atoms): 81 s on 16 vCPUs (Intel Xeon).", "r²SCAN with spin–orbit coupling Fermi sheets at 295 K, with their orbits in a magnetic field, in our DFT code, in which at least one calculation stopped for want of memory: 227 s on 16 vCPUs (Intel Xeon).", "r²SCAN with spin–orbit coupling Fermi sheets at 295 K, with their orbits in a magnetic field, in our DFT code (8 atoms): 170 s on 16 vCPUs (Intel Xeon).", "r²SCAN with spin–orbit coupling Fermi sheets at 0 K, with their orbits in a magnetic field, in our DFT code (8 atoms): 46 s on 16 vCPUs (AMD EPYC).", "r²SCAN Fermi sheets at 295 K, for the sum over their triangles, in our DFT code (8 atoms): 568 s on 16 vCPUs (AMD EPYC).", "PBEsol Fermi sheets at 295 K, for the sum over their triangles, in our DFT code (8 atoms): 304 s on 16 vCPUs (AMD EPYC).", "LAK Fermi sheets at 295 K, for the sum over their triangles, in our DFT code, in which at least one calculation stopped for want of memory: 251 s on 16 vCPUs (Intel Xeon).", "LAK Fermi sheets at 295 K, for the sum over their triangles, in our DFT code (8 atoms): 201 s on 32 vCPUs (AMD EPYC).", "HSE06 Fermi sheets at 295 K, for the sum over their triangles, in our DFT code (8 atoms): 1,219 s on 16 vCPUs (Intel Xeon).", "r²SCAN with spin–orbit coupling Fermi sheets at 295 K, for the sum over their triangles, in our DFT code, in which at least one calculation stopped for want of memory: 97 s on 16 vCPUs (AMD EPYC).", "r²SCAN with spin–orbit coupling Fermi sheets at 295 K, for the sum over their triangles, in our DFT code, in which at least one calculation stopped for want of memory: 60 s on 32 vCPUs (AMD EPYC).", "r²SCAN with spin–orbit coupling Fermi sheets at 295 K, for the sum over their triangles, in our DFT code (8 atoms): 308 s on 32 vCPUs (AMD EPYC).", "r²SCAN Fermi sheets at 0 K, for the sum over their triangles, in our DFT code (8 atoms): 31 s on 16 vCPUs (AMD EPYC)."]}